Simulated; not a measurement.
{"formula": "Fr2USe4", "space_group": "I4/mmm", "property": "refractive index and optical absorption", "method": {"name": "r²SCAN with spin–orbit coupling, by independent particles, with the shift that would give HSE06's gap without the coupling, and without excitons, local fields or phonons", "program": "dft"}, "notes": ["Optical spectrum by independent particles, in the DFT code with r²SCAN and spin–orbit coupling, on the structure that r²SCAN+rVV10 relaxed, without excitons, local fields or phonons. Each transition is smeared by 0.1 eV, which limits how well an onset is placed.", "The remaining notes are on the crystal's structure and ground state.", "Nearly all the compounds of Fr from which the hull is built are copies of like elements' compounds, so a missing competing phase is likelier than usual.", "The ground state's two gaps alone don't show whether spin–orbit coupling has inverted the bands.", "With spin–orbit coupling a gap in r²SCAN+rVV10 is usually too narrow, unless the bands are inverted, so it needn't be nearer the real one than the gap without."], "caution": "Some of these results are doubtful; see the notes after them.", "structure": {"cell": {"a": 5.432, "c": 18.074}, "sites": [["Fr", "4e", 0, 0, 0.3501], ["U", "2a", 0, 0, 0], ["Se", "4c", 0, 0.5, 0], ["Se", "4e", 0, 0, 0.1436]], "relaxed_in": "r²SCAN+rVV10", "starting_structure": "a guess, made by putting other elements into another crystal's structure, with its cell estimated from like compounds, by learned potentials and a fit to DFT's volumes"}, "values": {"refractive_index_at_589_nm": null, "onset_of_direct_absorption_at_1_per_μm_eV": null}, "ground_state": {"method": "r²SCAN+rVV10", "program": "dft", "energy_above_hull_meV_per_atom": 22, "magnetic_order": "none"}, "notes_on_the_results": {"notes": ["Since the unshifted direct gap with the coupling is so narrow, none of the figures in these notes is given as a value.", "Every transition is moved up by 0.50 eV, which without the coupling would make the least direct gap 0.93 eV, as in HSE06. The coupling narrows r²SCAN's least direct gap by 0.35 eV, to 0.08 eV, which the shift makes 0.58 eV. It narrows r²SCAN's band gap by 0.35 eV, and the same change turns the 0.93 eV in HSE06 into 0.58 eV.", "Averaged over polarisations, absorption reaches 1 per μm (10⁴ cm⁻¹) at 0.58 eV, which is at the band gap of 0.58 eV, and 10 per μm at 0.92 eV. At 589 nm (2.10 eV) it is 18 per μm.", "Some polarisation reaches 1 per μm at 0.58 eV, and at 0.94 eV all of them do, a spread of 0.36 eV. By axis, it is first reached at 0.58 eV across c and 0.94 eV along c.", "Up to 8 eV, the mean ε₂, smoothed by 0.1 eV, has peaks of 11 at 1.0 eV, 4.5 at 1.8 eV and 6.3 at 4.9 eV.", "With the ions held, the mean permittivity is 10.32 in the static limit, for a long-wave index of 3.21 and a birefringence of 0.915. At 589 nm the mean refractive index is 2.28 (1.90 across c and 2.92 along c), with a birefringence of 1.014. That photon's energy lies above the direct gap, so the index there is the real part of a complex one, and can change fast with the wavelength. The mean index doesn't rise from 656 nm to 486, where it is 2.28 and 2.07, so it has no Abbe number.", "Sunlight (AM1.5G) offers 63.4 mA/cm² above the band gap of 0.58 eV, of which a film 500 nm thick on a mirror, with no reflection at its front, absorbs 63.2. With only the radiative loss of a perfect absorber with that gap, the film's efficiency would be 18.1%.", "Without the coupling, by the same functional and shift, absorption would reach 1 per μm at 0.93 eV, which is at its band gap of 0.93 eV; the spread between polarisations would be 0.66 eV; at 589 nm the absorption would be 18 per μm and the index 2.08; the film's efficiency would be 30.6%.", "With an empty 5f shell, the real absorption can begin far under HSE06's gap. UO₃'s begins about 1 eV under it (Wei et al., Chem. Sci. 16, 6744, 2025), and uranyl salts absorb from 2.5 eV (Skrodzki et al., Sci. Rep. 8, 11629, 2018), though our HSE06 gives UO₂F₂ a gap of 5.0 eV. The shift exceeds the unshifted direct gap with the coupling, so the strength of the absorption near the edge is uncertain. With the coupling the unshifted direct gap is under 0.15 eV. In this sum one k-point at so narrow a gap stands for its whole cell of the mesh, or is missed, so the absorption near the edge and the permittivity can be out several times over. r²SCAN misplaces the f levels of uranium, so the transitions from or to them are unreliable.", "The remaining notes are on the crystal's structure and ground state.", "In r²SCAN+rVV10, a gap as narrow as this crystal's is often half the real one, or less."], "on_the_method": {"known_error": "Our tests don't cover a spectrum that fails its checks."}}, "run_times": {"this_property": ["r²SCAN single point, 2 runs (7 atoms): 14 s (36 k-points) and 28 s (147 k-points) on 4 vCPUs (Intel Xeon).", "r²SCAN single point with band energies, 2 runs (7 atoms, 100 k-points): 32 s (bands at 13 k-points) and 48 s (bands at 59 k-points) on 4 vCPUs (Intel Xeon).", "HSE06 single point with band energies (7 atoms, 75 k-points, bands at 5 k-points): 4.8 min on 32 vCPUs (Intel Xeon).", "HSE06 single point (7 atoms, 75 k-points): 2.1 min on 16 vCPUs (Intel Xeon).", "r²SCAN+SOC single point with band energies (7 atoms, 75 k-points, with a search for the band edges over many further k-points): 4.0 min on 16 vCPUs (Intel Xeon).", "r²SCAN+SOC ground state and band symmetries (7 atoms, 6×6×6 k-mesh): 81 s on 16 vCPUs (Intel Xeon).", "r²SCAN+SOC single point with independent-particle optics (7 atoms, 243 k-points, 6,561-point k-mesh for the optics, 116 empty bands): 38 min on 32 vCPUs (Intel Xeon).", "r²SCAN single point with independent-particle optics (7 atoms, 243 k-points, 6,561-point k-mesh for the optics, 58 empty bands): 4.5 min on 16 vCPUs (Intel Xeon).", "r²SCAN single point with independent-particle optics (7 atoms, 147 k-points, 58 empty bands, k·p interpolation between the k-points): 5.2 min on 4 vCPUs (Intel Xeon).", "Together these used 26 vCPU-hours."]}}